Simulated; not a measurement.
{"formula": "Ba2NpNbO6", "space_group": "C2/m", "property": "Mössbauer parameters", "of": {"nucleus": "237Np"}, "method": {"name": "r²SCAN", "program": "dft", "known_error": "In our tests its isomer shifts missed 6 measured ones by 6 mm/s on average, of a range of 92."}, "notes": ["The parameters are for atoms at rest. They are calculated with harder PAW data than usual. Velocities are for the γ ray of 59.54 keV. They are calculated without the U, on the structure and in the magnetic order that r²SCAN+U gave. The coupling is eQVzz, for the ground level's tabulated quadrupole moment Q of +3886 mb (Stone, IAEA, INDC(NDS)-0833, 2021).", "The isomer shift is against NpAl₂, from the density at the nucleus by a straight line that is fitted to the measured shifts of 6 sites. So few sites, of which only one is in a metal, make the known error itself unsure. The one of Np(VI) was missed by 16 mm/s when it was left out of the fit. We haven't compared this nucleus's calculated couplings with measured ones.", "Spin–orbit coupling is left out, which can move the gradients at and beside Np. In our tests it moved some heavy elements' by next to nothing, and Bi's in Bi₂Se₃ by over half.", "The gradients are those of the magnetic state, whose order, uneven filling of the orbitals or slight distortion can give a site a gradient or an asymmetry that the structure's symmetry forbids.", "The remaining notes are on the crystal's structure and ground state.", "The ground state's moments on neptunium are the spins alone, without the orbital moments that spin–orbit coupling brings. The real moments on neptunium, and their order, may be quite different, or they may vanish.", "With spin–orbit coupling a gap in r²SCAN+U is usually too narrow, so it needn't be nearer the real one than the gap without.", "r²SCAN+U can choose the wrong magnetic order, or give one to a crystal that really has none."], "caution": "The crystal's structure or ground state is in some doubt; see the notes after the results.", "values": {"sites": {"Np": {"isomer_shift_mm_per_s": 18, "quadrupole_coupling_mm_per_s": null}}}, "structure": {"cell": {"a": 10.468, "b": 6.036, "c": 6.12, "beta": 124.91}, "sites": [["Ba", "4i", 0.2469, 0, 0.7389], ["Np", "2a", 0, 0, 0], ["Nb", "2d", 0, 0.5, 0.5], ["O", "4i", 0.2702, 0, 0.2083], ["O", "8j", 0.0356, 0.2656, 0.3075]], "relaxed_in": "r²SCAN+U (U = 1 eV on Np)", "starting_structure": "a calculated one, made by putting other elements into a structure from the Materials Project or the Crystallography Open Database and relaxing it with the learned potential PET-OMat"}, "ground_state": {"method": "r²SCAN+U", "program": "dft", "energy_above_hull_meV_per_atom": 25, "magnetic_order": "antiferromagnetic"}, "notes_on_the_results": {"notes": ["At Np the calculation gives a quadrupole coupling eQVzz of −45.83 mm/s, from Vzz = −23.4 at 50° to its shortest bond (to O) and η = 0.27, with Vzz in 10²¹ V/m².", "No quadrupole coupling is given as a value, since the f shell may be partly filled, and this calculation can't be relied on for which of its orbitals are filled.", "No hyperfine field is given, since at Np it usually comes mostly from the 5f electrons' orbital moment, which needs spin–orbit coupling.", "The remaining notes are on the crystal's structure and ground state.", "The electrons with a U may settle in several states, and this is the lowest that a search found in this cell."]}, "run_times": {"this_property": ["r²SCAN single point (20 atoms, 32 k-points, spin-polarised): 86 s on 4 vCPUs (Intel Xeon).", "r²SCAN single point (20 atoms, 108 k-points, spin-polarised): 58 s on 16 vCPUs (Intel Xeon).", "r²SCAN single point with electric field gradients (20 atoms, 108 k-points, spin-polarised, 800 eV cutoff): 90 s on 16 vCPUs (Intel Xeon).", "Together these used 45 vCPU-minutes."]}}